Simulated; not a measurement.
{"formula": "Lu2O3", "space_group": "Ia-3", "property": "the elastic constants, and the bulk, shear and Young's moduli", "method": {"name": "small strains, starting from the crystal as relaxed in r²SCAN+D3", "program": "our DFT code", "run_in": "r²SCAN+D3", "as_run": ["Our DFT code strained the relaxed crystal, in r²SCAN+D3."], "in_general": "The cell is strained slightly along each independent direction, its atoms are relaxed, and the elastic constants are read from the stresses, in the ground state's own method and magnetic order. The moduli are Hill's means for a dense polycrystal at 0 K. They say how a perfect crystal gives at first, and nothing of when it yields or breaks. Our DFT code, VASP or ABINIT gives the forces and stresses, and our own scripts fit the constants to them. Outside our DFT code they also relax the atoms, and they correct VASP's stress for its cutoff."}, "notes": ["Our DFT code strained the relaxed crystal, in r²SCAN+D3."], "structure": {"cell": {"a": 10.332}, "sites": [["Lu", "8a", 0, 0, 0], ["Lu", "24d", 0.2831, 0, 0.25], ["O", "48e", 0.0974, 0.1419, 0.6298]], "relaxed_in": "r²SCAN+D3", "starting_structure": "a published one from the Crystallography Open Database, whose coordinates are uncertain"}, "values": {"bulk_modulus_in_GPa": 166, "shear_modulus_in_GPa": 75, "Young's_modulus_in_GPa": 196}, "notes_on_the_results": {"notes": ["Elastic constants in GPa (atoms relaxed under strains of about 1%): C₁₁ = 251, C₁₂ = 124, C₄₄ = 84.0.", "A polycrystal, by Hill's mean: bulk modulus 166 GPa, shear modulus 75.0 GPa, Young's modulus 196 GPa, Poisson's ratio 0.30."]}, "run_times": {"this_calculation": ["Our DFT code, r²SCAN+D3 relaxation in a fixed cell for the elastic constants, 3 runs (40 atoms, 32 k-points): from 22 s (3 steps) to 69 s (4 steps) on 16 vCPUs, summing to 2.0 min."]}}